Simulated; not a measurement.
{"formula": "Ca4Sb6O19", "space_group": "I23", "property": "Bader charges", "method": {"name": "r²SCAN, with Bader's analysis of the density", "program": "our DFT code", "known_error": "In our tests on over 100 crystals, our DFT code's and VASP's mean charges of an element differed by 0.01 e in the median, and by about 0.3 e at most, in perchlorates, where our DFT code's match a calculation with all the electrons."}, "notes": ["Sites are numbered by element in the order of the structure's list, and are given only where an element's atoms differ by 0.05 e or more.", "A Bader charge is not an oxidation state: in a salt it's usually smaller, and in an alloy it also counts how the atoms share the space.", "Our own script averages the atoms' charges, and gives any maximum of the density on a bond between two like atoms of a non-metal or metalloid to those atoms.", "The values leave out spin–orbit coupling.", "The remaining notes are on the crystal's structure and ground state.", "The gap in r²SCAN is typically 20 to 30% too narrow, by our tests."], "structure": {"cell": {"a": 9.244}, "sites": [["Ca", "8c", 0.1408, 0.1408, 0.1408], ["Sb", "12e", 0.1647, 0.5, 0], ["O", "2a", 0, 0, 0], ["O", "12d", 0.3581, 0, 0], ["O", "24f", 0.0114, 0.2863, 0.3273]], "relaxed_in": "r²SCAN", "starting_structure": "a calculated one from the Alexandria database"}, "values": {"mean_charges_e": {"Ca": 1.66, "Sb": 3.08, "O": -1.32}, "charges_of_unlike_sites_e": {"O1": -1.49, "O2": -1.33, "O3": -1.31}, "mean_basin_volumes_Å3": {"Ca": 13.5, "Sb": 8.8, "O": 15.0}}, "ground_state": {"method": "r²SCAN", "program": "our DFT code", "energy_above_hull_meV_per_atom": 73, "magnetic_order": "none"}, "run_times": {"this_property": ["Our DFT code, r²SCAN single point with Bader charges (29 atoms, 5×5×5 k-mesh): 43 s on 4 vCPUs (AMD EPYC)."]}}